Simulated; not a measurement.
{"material": "amorphous SiO₂/largely crystalline HfO₂ with an oxide layer of 75% Sr and 25% Sc", "family": "dipole layers between amorphous silica and largely crystalline hafnia", "design": {"dopant": "Sc", "codopant": "Sr", "share": 75}, "added_cations_1e14_per_cm2": {"Sc": 1.81, "Sr": 5.44}, "method": "Learned potentials made this structure. NEP89 quenched the two films, and PET-MAD relaxed them, and then, with every mass set to 25 u, melted the middle of the stack at 5000 K, held it at 3200 K for 4.5 ps, cooled it to 1400 K in 9 ps and then to 100 K, and relaxed it. r²SCAN at 500 eV (PAW, Γ point, dipole correction) then relaxed it for up to 12 steps, towards 0.12 eV/Å. Atoms tagged 0 stayed where the potentials put them, and those tagged 2 moved as one body. The undoped stacks' and crystalline oxides' values were calculated beforehand in the DFT code, with the same PAW files. A threshold shift is the vacuum step of a blank, which is the same stack with a layer of HfO₂, less this stack's.", "check_against_measurements": "This method missed its check: for six elements, differences between mean shifts were 0.32 V off, where 0.25 was allowed and predicting no change gives 0.44. That supports a large change's direction, and not its size. The other quantities are unchecked. Measured with Sc alone, in other stacks: −0.05 V for a whole film of its oxide, with fixed charge taken out (Adachi et al., ECS Transactions 11(4), 157, 2007). Measured with Sr alone, in other stacks: the most negative of five caps of unknown dose (Kirsch et al., Applied Physics Letters, 2008), whose shifts were 0.25 to 0.6 V in size (Sivasubramani et al., VLSI Symposium 2007).", "limits": "There is no silicon channel, gate metal or fixed charge, and the layer was put at the interface by hand. The potentials have no explicit long-range electrostatics. PET-MAD's energies favour large dipoles more than r²SCAN's do, so it probably exaggerates differences between layers. The slab's free faces can set its gap. The melt's height is fixed by an assumed volume for each oxide, which the added thickness mostly repeats.", "note": "This is one small glass. Its step scatters from glass to glass by 0.6 to 1.2 V, depending on the layer, so only the mean of many is a prediction. A state's shares are as the DFT code divides it among the atoms, and another division would give other shares.", "zero_of_the_shifts": "The blank only adds HfO₂ to HfO₂, which should shift nothing, yet its vacuum step lies 0.26 ± 0.05 V from that of the stack with no layer, for an unknown cause. So the zero of these shifts is unsure by about that much, and those from the blank were mostly more negative than the measured ones.", "threshold_shift_of_all_cells_V": {"mean": -0.955, "standard_error": 0.077, "cells": 127, "mean_from_the_stack_with_no_layer": -0.691}, "r2SCAN": {"vacuum_step_hafnia_less_silica_eV": -0.543, "slab_gap_eV": 4.452, "highest_filled_state_shares": {"O": 0.94, "Si": 0.0, "Hf": 0.04, "Sr": 0.01, "Sc": 0.01}, "lowest_empty_state_shares": {"O": 0.39, "Si": 0.0, "Hf": 0.6, "Sr": 0.0, "Sc": 0.0}, "threshold_shift_V": -1.159, "largest_force_left_eV_per_angstrom": 0.105, "dopants": {"Sc": {"effective_coordination_number": 5.68, "oxygen_bond_angstrom": 2.143, "share_of_its_oxygens_on_Si": 0.23, "share_of_its_oxygens_on_Hf": 0.85}, "Sr": {"effective_coordination_number": 5.23, "oxygen_bond_angstrom": 2.501, "share_of_its_oxygens_on_Si": 0.48, "share_of_its_oxygens_on_Hf": 0.56}}, "Si_O_Si_bridges": 44, "oxygens_on_one_Si": 8, "O_O_bonds": 0}, "structure_from_the_learned_potentials": {"cell_angstrom": [10.5, 10.5, 29.0], "elements": "O O O O O Si Si Si Si O Si Si O O O O O O O O Si Si O O Si Si O O O O Si O O Si Si O O Si O O Si Si Si Si O Si O O O O O O Si Si O O O Si O O O O O Si O O O O O Si O O Hf O Hf Hf Hf Hf O O O O O O O O O O O Hf O O O O O O O O O O O O O O Hf Hf Hf O O O O O Hf Hf Hf O O O O O Hf Hf Hf Hf Hf Hf O Hf O Hf Hf O O O O O Hf Hf O O Hf O O O O Sr O Sc Sr Sr Sr O O O Sr O O O O Sc Sr", "tags": "01101001111001001110010101100011110000111111101110000111000000000011100122111121112121122122212112121221121221212121121212212222112211112122211211111111111111111", "positions_angstrom": [[1.5, 6.109, 8.658], [2.185, 1.612, 9.926], [10.277, 7.546, 10.147], [9.453, 1.032, 5.331], [9.645, 9.649, 14.796], [4.208, 8.184, 6.336], [9.647, 2.476, 6.126], [9.851, 7.266, 11.688], [0.458, 8.839, 14.251], [4.014, 9.358, 10.782], [7.178, 4.12, 9.63], [3.072, 6.487, 8.525], [7.533, 4.379, 8.028], [10.318, 5.67, 11.975], [8.498, 3.562, 5.713], [2.8, 2.696, 7.65], [3.87, 2.781, 11.597], [1.697, 4.0, 11.175], [5.826, 7.563, 11.334], [9.347, 2.106, 7.689], [7.524, 4.675, 6.441], [0.111, 4.395, 10.939], [7.769, 8.031, 7.77], [1.912, 1.501, 12.565], [6.704, 9.218, 7.8], [0.001, 6.5, 8.928], [8.272, 7.492, 11.87], [3.265, 4.152, 5.566], [8.193, 6.123, 6.057], [9.105, 8.671, 5.53], [2.354, 2.46, 11.309], [6.716, 5.534, 12.872], [9.312, 0.653, 9.837], [5.454, 2.482, 11.59], [9.963, 10.041, 5.843], [0.976, 9.902, 5.323], [5.645, 8.907, 6.615], [2.952, 1.328, 8.515], [1.679, 9.938, 14.091], [1.578, 8.894, 17.909], [6.982, 6.432, 11.638], [4.197, 7.759, 11.222], [8.951, 1.834, 10.928], [2.739, 0.638, 13.741], [10.054, 4.999, 9.523], [2.338, 2.895, 6.094], [10.057, 2.961, 11.431], [3.602, 6.782, 10.042], [7.398, 5.596, 10.282], [3.351, 7.867, 7.689], [0.69, 3.065, 5.962], [9.98, 10.101, 7.465], [4.397, 5.188, 6.204], [5.026, 10.34, 9.975], [6.028, 9.279, 9.273], [3.058, 4.604, 14.762], [5.934, 4.643, 6.001], [2.359, 10.478, 5.938], [3.961, 5.355, 7.772], [3.424, 9.337, 5.516], [2.252, 0.192, 7.57], [2.692, 1.472, 5.344], [4.458, 0.77, 8.779], [8.807, 7.499, 6.663], [10.143, 7.243, 7.526], [4.354, 6.725, 5.589], [0.156, 8.209, 12.71], [8.088, 2.856, 10.032], [5.817, 3.541, 10.348], [9.003, 0.622, 8.246], [7.481, 0.161, 7.817], [8.538, 1.12, 12.271], [3.963, 5.012, 23.248], [5.113, 3.26, 23.673], [8.233, 8.469, 19.491], [5.611, 3.412, 18.302], [2.502, 3.314, 16.034], [5.498, 10.112, 18.367], [10.363, 3.27, 23.677], [1.488, 1.468, 17.922], [4.511, 5.296, 18.756], [1.466, 3.282, 20.052], [2.671, 3.268, 23.624], [6.902, 8.604, 17.791], [5.434, 5.012, 21.859], [6.893, 8.53, 14.682], [1.95, 6.729, 19.817], [5.432, 8.513, 21.856], [10.36, 10.269, 23.672], [7.829, 9.526, 15.966], [7.918, 10.268, 23.622], [7.96, 8.517, 21.665], [5.434, 1.515, 21.854], [4.852, 2.971, 16.406], [2.668, 10.265, 23.619], [6.765, 10.164, 20.008], [6.847, 6.835, 19.916], [2.712, 1.52, 21.664], [9.265, 3.176, 19.642], [2.71, 8.519, 21.66], [9.326, 1.379, 17.73], [5.11, 10.264, 23.669], [5.108, 6.762, 23.672], [9.39, 6.866, 19.515], [5.73, 6.716, 18.007], [1.298, 10.27, 22.146], [2.57, 1.555, 19.587], [7.961, 5.016, 21.667], [10.359, 6.766, 23.673], [5.922, 2.533, 13.124], [7.916, 6.77, 23.622], [0.992, 7.572, 15.067], [6.552, 3.264, 22.147], [8.105, 1.533, 19.501], [1.302, 3.27, 22.148], [3.868, 0.015, 19.407], [5.149, 10.273, 16.404], [7.963, 1.519, 21.666], [1.412, 10.288, 20.047], [7.92, 3.268, 23.624], [2.731, 4.846, 19.491], [3.961, 8.513, 23.245], [9.211, 8.517, 23.25], [8.382, 5.05, 19.409], [6.548, 6.764, 22.148], [9.214, 5.016, 23.251], [2.667, 6.769, 23.615], [3.966, 1.514, 23.248], [1.933, 4.464, 17.695], [0.13, 10.347, 18.279], [6.549, 10.265, 22.147], [0.183, 8.519, 21.86], [6.769, 3.288, 20.014], [6.926, 4.955, 17.91], [0.555, 3.088, 15.796], [5.208, 6.578, 16.174], [9.215, 1.519, 23.251], [2.705, 8.644, 19.486], [0.184, 1.523, 21.861], [2.712, 5.014, 21.662], [1.297, 6.768, 22.144], [9.342, 8.948, 17.51], [6.473, 1.493, 18.192], [0.182, 5.018, 21.858], [4.434, 8.203, 18.602], [5.536, 4.737, 14.657], [4.264, 0.078, 13.588], [0.024, 3.177, 17.912], [7.031, 9.814, 12.65], [0.367, 6.826, 17.394], [1.882, 5.989, 13.385], [7.332, 0.79, 15.154], [2.988, 1.602, 15.018], [5.732, 0.894, 11.017], [4.326, 8.402, 14.954], [9.293, 10.27, 19.791], [3.56, 7.468, 12.65], [3.936, 2.959, 19.301], [9.572, 4.872, 17.789], [5.296, 1.307, 15.117], [9.538, 1.702, 14.472]]}, "structure_after_r2SCAN": {"cell_angstrom": [10.5, 10.5, 29.0], "elements": "O O O O O Si Si Si Si O Si Si O O O O O O O O Si Si O O Si Si O O O O Si O O Si Si O O Si O O Si Si Si Si O Si O O O O O O Si Si O O O Si O O O O O Si O O O O O Si O O Hf O Hf Hf Hf Hf O O O O O O O O O O O Hf O O O O O O O O O O O O O O Hf Hf Hf O O O O O Hf Hf Hf O O O O O Hf Hf Hf Hf Hf Hf O Hf O Hf Hf O O O O O Hf Hf O O Hf O O O O Sr O Sc Sr Sr Sr O O O Sr O O O O Sc Sr", "tags": "01101001111001001110010101100011110000111111101110000111000000000011100122111121112121122122212112121221121221212121121212212222112211112122211211111111111111111", "positions_angstrom": [[1.5, 6.109, 8.658], [2.118, 1.589, 9.871], [10.237, 7.5, 10.1], [9.453, 1.032, 5.331], [9.784, 9.695, 14.725], [4.208, 8.184, 6.336], [9.647, 2.476, 6.126], [9.761, 7.216, 11.615], [0.477, 8.802, 14.094], [3.998, 9.32, 10.735], [7.141, 4.092, 9.603], [3.072, 6.487, 8.525], [7.533, 4.379, 8.028], [10.193, 5.614, 11.899], [8.498, 3.562, 5.713], [2.8, 2.696, 7.65], [3.816, 2.757, 11.497], [1.618, 3.979, 11.095], [5.756, 7.47, 11.366], [9.347, 2.106, 7.689], [7.524, 4.675, 6.441], [0.023, 4.343, 10.875], [7.769, 8.031, 7.77], [1.831, 1.479, 12.447], [6.704, 9.218, 7.8], [-0.01, 6.458, 8.897], [8.195, 7.475, 11.757], [3.265, 4.152, 5.566], [8.193, 6.123, 6.057], [9.105, 8.671, 5.53], [2.292, 2.454, 11.234], [6.828, 5.361, 12.741], [9.312, 0.629, 9.827], [5.401, 2.457, 11.535], [9.963, 10.041, 5.843], [0.976, 9.902, 5.323], [5.645, 8.907, 6.615], [2.952, 1.328, 8.515], [1.731, 9.82, 13.836], [1.617, 8.889, 17.496], [6.957, 6.372, 11.578], [4.146, 7.736, 11.224], [8.878, 1.791, 10.905], [2.708, 0.586, 13.535], [10.025, 4.947, 9.439], [2.338, 2.895, 6.094], [9.977, 2.924, 11.406], [3.575, 6.747, 10.046], [7.347, 5.594, 10.186], [3.351, 7.867, 7.689], [0.69, 3.065, 5.962], [9.98, 10.101, 7.465], [4.397, 5.188, 6.204], [5.014, 10.315, 9.959], [6.03, 9.259, 9.271], [2.996, 4.466, 14.434], [5.934, 4.643, 6.001], [2.359, 10.478, 5.938], [3.961, 5.355, 7.772], [3.424, 9.337, 5.516], [2.252, 0.192, 7.57], [2.692, 1.472, 5.344], [4.458, 0.77, 8.779], [8.807, 7.499, 6.663], [10.143, 7.243, 7.526], [4.354, 6.725, 5.589], [0.073, 8.156, 12.617], [8.038, 2.809, 9.977], [5.778, 3.526, 10.31], [9.003, 0.622, 8.246], [7.481, 0.161, 7.817], [8.403, 1.068, 12.216], [3.889, 4.96, 22.879], [5.039, 3.209, 23.304], [8.198, 8.4, 19.175], [5.538, 3.386, 17.964], [2.424, 3.241, 15.757], [5.43, 10.072, 18.041], [10.289, 3.219, 23.308], [1.453, 1.442, 17.563], [4.456, 5.265, 18.409], [1.391, 3.228, 19.673], [2.597, 3.217, 23.254], [6.856, 8.574, 17.47], [5.359, 4.961, 21.49], [7.293, 8.185, 14.483], [1.89, 6.694, 19.43], [5.358, 8.462, 21.487], [10.285, 10.218, 23.303], [7.94, 9.339, 15.752], [7.843, 10.216, 23.253], [7.885, 8.466, 21.296], [5.36, 1.464, 21.485], [4.768, 2.958, 16.112], [2.594, 10.214, 23.25], [6.729, 10.129, 19.659], [6.777, 6.779, 19.551], [2.638, 1.469, 21.295], [9.192, 3.102, 19.284], [2.636, 8.468, 21.291], [9.274, 1.293, 17.331], [5.036, 10.213, 23.3], [5.034, 6.711, 23.302], [9.315, 6.767, 19.238], [5.667, 6.688, 17.651], [1.224, 10.219, 21.777], [2.528, 1.508, 19.236], [7.887, 4.965, 21.298], [10.285, 6.715, 23.304], [5.834, 2.52, 13.076], [7.842, 6.719, 23.253], [1.065, 7.543, 14.896], [6.477, 3.213, 21.778], [8.039, 1.453, 19.136], [1.227, 3.219, 21.779], [3.825, -0.035, 19.122], [4.848, 10.263, 16.177], [7.889, 1.468, 21.297], [1.341, 10.238, 19.663], [7.846, 3.216, 23.255], [2.684, 4.801, 19.152], [3.886, 8.462, 22.876], [9.137, 8.466, 22.881], [8.273, 4.979, 19.06], [6.473, 6.712, 21.779], [9.14, 4.965, 22.882], [2.592, 6.718, 23.246], [3.892, 1.462, 22.879], [1.852, 4.459, 17.369], [0.107, 10.296, 17.914], [6.475, 10.214, 21.778], [0.108, 8.468, 21.491], [6.717, 3.265, 19.642], [6.838, 4.923, 17.495], [0.48, 3.079, 15.497], [4.98, 6.662, 15.87], [9.14, 1.468, 22.882], [2.665, 8.612, 19.133], [0.11, 1.471, 21.491], [2.638, 4.963, 21.293], [1.222, 6.717, 21.775], [9.361, 8.777, 17.294], [6.409, 1.451, 17.829], [0.108, 4.967, 21.489], [4.387, 8.166, 18.272], [5.438, 4.8, 14.458], [4.23, 0.041, 13.368], [-0.022, 3.143, 17.624], [6.887, 9.7, 12.637], [0.348, 6.717, 17.178], [1.819, 5.911, 13.179], [7.182, 0.498, 14.896], [2.911, 1.496, 14.846], [5.71, 0.881, 10.981], [3.655, 8.447, 15.074], [9.252, 10.234, 19.425], [3.468, 7.472, 12.63], [3.868, 2.928, 18.966], [9.479, 4.812, 17.455], [5.214, 1.262, 14.9], [9.308, 1.722, 14.406]]}, "run_times": ["melt and quench of 2 cells with the learned potential PET-MAD, 64 runs (161 atoms): 1,983 to 5,101 s each on 4 vCPUs (AMD EPYC, Intel Xeon).", "r²SCAN relaxation, 127 runs (161 atoms): 94 to 748 s each on 16 vCPUs (AMD EPYC, Intel Xeon).", "HSE06 single point, 4 runs (161 atoms): 388 to 964 s each on 16 vCPUs (AMD EPYC, Intel Xeon)."]}